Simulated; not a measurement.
{"formula": "CoS2", "space_group": "Pa-3", "property": "phonon spectrum", "method": {"name": "harmonic phonons by finite displacements in r²SCAN", "program": "The DFT code for the forces and phonopy 4.13 for the interpolation, with our own scripts for the force constants and sums", "known_error": "In our tests on crystals that r²SCAN makes magnetic metals, the highest optical frequency at Γ, without any longitudinal shift, was typically 4% from the measured one and at worst 19% (12 crystals), but it gave a stable ferromagnet (hcp Co) a large imaginary mode in two programs."}, "notes": ["The force constants are from frozen waves at 4 distinct wavevectors, on a superlattice that is at least 11 Å across.", "The electrons are smeared by 0.15 eV, which weakens any anomaly that comes from the Fermi surface.", "The sums over the modes are given whether or not the crystal survives to each temperature, and leave out anharmonicity, thermal expansion, the electrons' part and the spins' part.", "The k-points can move a metal's low modes far: in our tests a denser mesh raised one by half in one metal, and made a large imaginary one real in another.", "The spectrum is that of this magnetic state, and weak moments that the real metal lacks could hide an instability.", "An instability that the Fermi surface causes between the calculated wavevectors could be missed, as could a weak one to a uniform strain.", "The Debye temperature is that of a Debye spectrum with the same mean frequency, and can lie far from the usual one, which rests on the sound waves.", "The dispersion's lines are in the reciprocal axes of the conventional cell, and run from Γ up to the wave that doubles the primitive cell. A point with * is interpolated, which is least sure for the lowest branches, and can make a real mode imaginary.", "The remaining notes are on the crystal's structure and ground state.", "Without a U, r²SCAN can turn an insulating sulfide or selenide with moments into a metal, as r²SCAN did GaV₄S₈ in our tests, though most such metals had no gap in HSE06 either.", "r²SCAN can give a metal moments that are too large, or that the real one lacks, and can choose the wrong order."], "caution": "The crystal's structure or ground state is in some doubt; see the notes after the results.", "structure": {"cell": {"a": 5.528}, "sites": [["Co", "4a", 0, 0, 0], ["S", "8c", 0.3904, 0.3904, 0.3904]], "relaxed_in": "r²SCAN", "starting_structure": "a measured one from the Crystallography Open Database"}, "values": {"has_imaginary_modes": false, "highest_frequency_cm-1": 447, "optical_frequencies_at_gamma_cm-1": [172, 174, 174, 174, 192, 192, 221, 221, 221, 274, 274, 274, 277, 277, 277, 284, 284, 285, 293, 293, 293, 294, 294, 317, 317, 317, 319, 319, 319, 411, 428, 428, 428], "frequencies_at_zone_boundary_cm-1": {"X": [114, 114, 115, 115, 175, 175, 197, 197, 198, 198, 208, 208, 245, 245, 261, 261, 282, 282, 282, 282, 287, 287, 290, 290, 304, 304, 314, 314, 327, 327, 333, 333, 426, 426, 435, 435], "M": [158, 158, 158, 158, 170, 170, 170, 170, 203, 203, 203, 203, 229, 229, 229, 229, 263, 263, 263, 263, 281, 281, 281, 281, 324, 324, 324, 324, 335, 335, 335, 335, 437, 437, 437, 437], "R": [186, 186, 186, 186, 190, 190, 190, 190, 200, 200, 200, 200, 206, 206, 206, 206, 224, 224, 224, 224, 288, 288, 288, 288, 329, 329, 329, 329, 329, 329, 329, 329, 447, 447, 447, 447]}, "dispersion_cm-1": {"(ζ, 0, 0)": {"ζ = 0": [0, 0, 0, 172, 174, 174, 174, 192, 192, 221, 221, 221, 274, 274, 274, 277, 277, 277, 284, 284, 285, 293, 293, 293, 294, 294, 317, 317, 317, 319, 319, 319, 411, 428, 428, 428], "ζ = 1/4*": [60, 61, 97, 156, 160, 181, 187, 193, 194, 212, 213, 213, 256, 266, 268, 271, 276, 280, 285, 286, 287, 292, 294, 295, 302, 303, 306, 308, 313, 324, 328, 333, 419, 428, 431, 432], "ζ = 1/2": [114, 114, 115, 115, 175, 175, 197, 197, 198, 198, 208, 208, 245, 245, 261, 261, 282, 282, 282, 282, 287, 287, 290, 290, 304, 304, 314, 314, 327, 327, 333, 333, 426, 426, 435, 435]}, "(ζ, ζ, 0)": {"ζ = 0": [0, 0, 0, 172, 174, 174, 174, 192, 192, 221, 221, 221, 274, 274, 274, 277, 277, 277, 284, 284, 285, 293, 293, 293, 294, 294, 317, 317, 317, 319, 319, 319, 411, 428, 428, 428], "ζ = 1/4*": [85, 92, 124, 165, 165, 170, 178, 187, 202, 204, 212, 212, 244, 251, 258, 263, 269, 271, 274, 282, 287, 290, 293, 294, 307, 308, 314, 315, 316, 332, 332, 334, 424, 432, 432, 435], "ζ = 1/2": [158, 158, 158, 158, 170, 170, 170, 170, 203, 203, 203, 203, 229, 229, 229, 229, 263, 263, 263, 263, 281, 281, 281, 281, 324, 324, 324, 324, 335, 335, 335, 335, 437, 437, 437, 437]}, "(ζ, ζ, ζ)": {"ζ = 0": [0, 0, 0, 172, 174, 174, 174, 192, 192, 221, 221, 221, 274, 274, 274, 277, 277, 277, 284, 284, 285, 293, 293, 293, 294, 294, 317, 317, 317, 319, 319, 319, 411, 428, 428, 428], "ζ = 1/4*": [107, 107, 144, 172, 172, 173, 182, 185, 185, 211, 211, 211, 242, 242, 242, 254, 254, 256, 265, 265, 288, 290, 290, 304, 314, 314, 319, 319, 320, 334, 334, 334, 429, 436, 436, 436], "ζ = 1/2": [186, 186, 186, 186, 190, 190, 190, 190, 200, 200, 200, 200, 206, 206, 206, 206, 224, 224, 224, 224, 288, 288, 288, 288, 329, 329, 329, 329, 329, 329, 329, 329, 447, 447, 447, 447]}}, "density_of_states": {"bin_width_cm-1": 25, "percent_of_modes": [0, 0, 1, 1, 2, 3, 6, 12, 10, 8, 10, 14, 11, 11, 0, 0, 1, 10]}, "mean_frequency_cm-1": 266, "mean_frequency_by_element_cm-1": {"Co": 209, "S": 294}, "debye_temperature_of_the_mean_frequency_K": 510, "widest_gap_cm-1": 74, "branch_groups": [{"branches": 32, "range_cm-1": [0, 337], "kinetic_energy_percent": {"S": 63, "Co": 37}}, {"branches": 4, "range_cm-1": [411, 447], "kinetic_energy_percent": {"S": 99}}], "zero_point_energy_meV_per_atom": 49.5, "vibrational_free_energy_meV_per_atom": {"50 K": 49, "100 K": 48, "200 K": 39, "298 K": 20, "600 K": -76, "1000 K": -262}, "vibrational_entropy_J_per_K_mol_atoms": {"50 K": 0.6, "100 K": 4.2, "200 K": 13.9, "298 K": 22.0, "600 K": 38.1, "1000 K": 50.6}, "isochoric_heat_capacity_J_per_K_mol_atoms": {"50 K": 2.0, "100 K": 9.3, "200 K": 18.4, "298 K": 21.6, "600 K": 24.0, "1000 K": 24.6}, "isochoric_specific_heat_at_298_K_J_per_g_K": 0.526, "mean_on_site_force_constant_N_per_m": {"Co": 163, "S": 177}, "rms_displacement_along_one_axis_at_298_K_Å": {"Co": 0.065, "S": 0.067}, "rms_displacement_along_one_axis_at_0_K_Å": {"Co": 0.039, "S": 0.045}}, "measured": ["The measured heat capacity is 22.75 J/(K·mol of atoms), at 298 K (assessed by Robie and Hemingway, U.S. Geological Survey Bulletin 2131, 1995).", "The measured standard entropy is 24.93 J/(K·mol of atoms), at 298 K (assessed by Robie and Hemingway, U.S. Geological Survey Bulletin 2131, 1995).", "A measured heat capacity is at constant pressure, and so tends to lie above one at constant volume. It also includes any share of the spins and of the conduction electrons.", "A measured entropy includes any share of the spins and of the conduction electrons, and what expansion adds, which a value at a fixed volume leaves out.", "Measured: heat capacity 68.2 J/(mol K) (cattierite, 298 K).", "Measured: heat capacity 16.304 cal/(mol K) (298 K).", "Measured: heat capacity 68.25 J/(mol K), or 22.75 J/(K·mol of atoms) (298.15 K, evaluated table of thermochemical data).", "Measured: standard entropy 74.8 J/(mol K) (cattierite, 298 K).", "Measured: standard entropy 74.79 J/(mol K) (298.15 K, evaluated table of thermochemical data)."], "ground_state": {"method": "r²SCAN", "program": "dft", "energy_above_hull_meV_per_atom": 0, "magnetic_order": "ferromagnetic"}, "notes_on_the_results": {"notes": ["The zone's boundary is listed only where a wave doubles the cell. The softest mode there has 53% of its kinetic energy on Co and 47% on S, and moves the atoms mostly across the wavevector. Co moves furthest.", "The forces are those of its calculated ferromagnetic order at 0 K.", "The remaining notes are on the crystal's structure and ground state.", "The Co ions lie on a symmetry axis and, by a rough count from the net moment, may have their d level partly filled, and no run started from a Jahn–Teller distortion that alternates from ion to ion. So r²SCAN could have missed a gap that needs such a distortion, or an order of the orbitals or charges."]}, "run_times": {"this_property": ["r²SCAN single point, 17 runs (spin-polarised): from 13 s (12 atoms, 864 k-points) to 4.0 min (24 atoms, 432 k-points) on 16 vCPUs (AMD EPYC), summing to 47 min.", "phonopy, phonon spectrum and thermal properties from given force constants (12 atoms): 2 s on 4 vCPUs (AMD EPYC).", "phonopy, phonon density of states from given force constants (12 atoms): 1 s on 4 vCPUs (AMD EPYC).", "phonopy, phonon dispersion from given force constants (12 atoms): 1 s on 4 vCPUs (AMD EPYC).", "Together these used 13 vCPU-hours."]}}